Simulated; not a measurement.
{"formula": "Sn", "space_group": "I4/m", "property": "band gap", "method": {"name": "HSE06, without phonons or spin–orbit coupling", "program": "dft", "known_error": "In our tests HSE06 closed several narrow gaps, of up to 0.3 eV, and an optical one of 0.75 eV. A zero can also be false where the real crystal has a lower symmetry."}, "notes": ["The remaining notes are on the crystal's structure and ground state.", "r²SCAN puts grey tin, the reference for Sn, about 0.1 eV per atom too far below white tin, the metal (against the real difference in Mehl et al., arXiv:2010.07168). So a metal's formation energy can be about 0.1 eV too high for each Sn atom, as our fit to measured intermetallics also finds, with a wide scatter. That changes its energy above the hull only where elemental Sn is a competing phase."], "caution": "The crystal's structure or ground state is in some doubt; see the notes after the results.", "values": {"band_gap_eV": 0.0, "band_gap_with_spin_orbit_eV": null}, "measured": ["Measured on Sn (α (gray tin), Fd-3m): band gap 0.0 eV (zero-gap).", "Measured on Sn (Fd-3m): band gap 0 eV (at an unstated temperature)."], "structure": {"cell": {"a": 11.766, "c": 3.235}, "sites": [["Sn", "8h", 0.1169, 0.3702, 0], ["Sn", "8h", 0.3669, 0.6234, 0]], "relaxed_in": "r²SCAN", "starting_structure": "a calculated one from the Alexandria database"}, "ground_state": {"method": "r²SCAN", "program": "dft", "energy_above_hull_meV_per_atom": 183, "band_gap_eV": 0.0, "band_gap_with_spin_orbit_eV": 0.0, "magnetic_order": "none"}, "notes_on_the_results": {"notes": ["HSE06 with spin–orbit coupling wasn't run, since so plain a metal would have no gap with it either.", "The remaining notes are on the crystal's structure and ground state.", "Another structure of this formula, a measured one (COD 9008568) in space group Fd-3m, lies 183 meV per atom below the crystal."]}, "run_times": {"this_property": ["HSE06 single point with band energies (8 atoms, 81 k-points, bands at 10 k-points): 19 s on 16 vCPUs (Intel Xeon)."]}}